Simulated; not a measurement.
{"formula": "BaLaGaO4", "space_group": "P2_12_12_1", "property": "electronic permittivity and Born charges", "method": {"name": "HSE06 perturbation theory, with the ions held, on the structure from r²SCAN", "program": "dft", "known_error": "In our tests of HSE06 on 19 crystals without moments, the electronic permittivity was typically 2% from the measured one, and at worst 35% too low."}, "notes": ["Those differ slightly, which adds to the error of any difference between the runs, and can by itself fail a check.", "The indices and the reflectance, at normal incidence, hold well below the gap and above the vibrations, and the polarisability is by Clausius and Mossotti's relation. A single permittivity is a mean over directions, and the single index and the reflectance follow from the mean electronic permittivity. The principal indices are listed lowest first, and the birefringence is their spread.", "Tensors have x along a and y in the plane of a and b, and a Born tensor is that of the atom at its site's listed position, with a row for each direction of the field. An element's sites are numbered in the structure's order.", "The structure's stability wasn't tested in HSE06.", "The remaining notes are on the crystal's structure and ground state.", "The gap in r²SCAN is typically 20 to 30% too narrow, by our tests."], "caution": "Some of these results are doubtful; see the notes after them.", "structure": {"cell": {"a": 5.913, "b": 7.264, "c": 10.011}, "sites": [["Ba", "4a", 0.0096, 0.0812, 0.4206], ["La", "4a", 0.0146, 0.2469, 0.7997], ["Ga", "4a", 0.0143, 0.5317, 0.4158], ["O", "4a", 0.0016, 0.4007, 0.5746], ["O", "4a", 0.1474, 0.7516, 0.4633], ["O", "4a", 0.2416, 0.4421, 0.3044], ["O", "4a", 0.2456, 0.9879, 0.1808]], "relaxed_in": "r²SCAN", "starting_structure": "a measured one from the Crystallography Open Database"}, "values": {"electronic_permittivity": 3.83, "refractive_index": 1.96, "principal_refractive_indices": [1.944, 1.961, 1.967], "birefringence": 0.023, "reflectance_below_the_gap": 0.105, "electronic_polarisability_Å3_per_formula_unit": 12.5, "electronic_permittivity_tensor": [[3.78, 0, 0], [0, 3.87, 0], [0, 0, 3.84]], "born_charges_e": [{"site": "Ba", "mean": 2.72, "tensor": [[2.69, -0.07, 0.02], [-0.12, 2.87, 0.1], [-0.01, 0.12, 2.59]]}, {"site": "La", "mean": 4.13, "tensor": [[3.83, -0.04, 0.13], [0.1, 4.27, 0.1], [0.23, 0.17, 4.28]]}, {"site": "Ga", "mean": 2.76, "tensor": [[2.96, 0.1, -0.03], [0.09, 2.51, 0.15], [-0.03, 0.11, 2.81]]}, {"site": "O1", "mean": -2.39, "tensor": [[-1.95, -0.02, 0.08], [0.01, -2.39, 0.33], [0.01, 0.3, -2.82]]}, {"site": "O2", "mean": -2.37, "tensor": [[-2.17, -0.06, 0.5], [-0.16, -2.59, -0.07], [0.49, -0.06, -2.36]]}, {"site": "O3", "mean": -2.44, "tensor": [[-2.65, 0.39, 0.49], [0.37, -2.41, -0.35], [0.54, -0.3, -2.26]]}, {"site": "O4", "mean": -2.4, "tensor": [[-2.71, 0.09, -0.42], [-0.06, -2.26, 0.16], [-0.38, 0.13, -2.23]]}]}, "ground_state": {"method": "r²SCAN", "program": "dft", "energy_above_hull_meV_per_atom": 0, "magnetic_order": "none"}, "notes_on_the_results": {"notes": ["The field's k-mesh was a little too coarse. So HSE06's response is corrected by two thirds of the change that r²SCAN shows from that mesh to a converged one, since HSE06's electronic permittivity changed by about that share in our tests. Uncorrected, the mean electronic permittivity is 3.81."]}, "run_times": {"this_property": ["HSE06 single point (28 atoms, 8 k-points): 31 s on 16 vCPUs (AMD EPYC).", "HSE06 DFPT permittivity and Born charges with their ground state (28 atoms, 8 k-points): 17 min on 16 vCPUs (AMD EPYC).", "r²SCAN DFPT permittivity and Born charges with their ground state (28 atoms, 8 k-points): 2.1 min on 16 vCPUs (AMD EPYC).", "r²SCAN DFPT permittivity and Born charges with their ground state (28 atoms, 24 k-points, further k-points of its own for the field's response): 75 s on 16 vCPUs (Intel Xeon).", "Together these used 5.5 vCPU-hours."]}}